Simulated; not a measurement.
{"formula": "Bi2TeSe2", "space_group": "R-3m", "property": "point defect", "of": {"defect": "Te on Se's site"}, "method": {"name": "HSE06 supercell at one k-point, with the atoms held where r²SCAN+rVV10 left them after a search in PBEsol, and corrected for its size", "program": "VASP 6.6.1, with our DFT code for the band gap and the permittivities, and pydefect 0.10.1 for the correction", "known_error": "This sort of defect wasn't checked systematically, but donors' levels deeper than 0.1 eV were 0.3 eV from measured ones on average, and anion vacancies' 0.5 eV."}, "notes": ["Charges from +2 to −2 were calculated, in a supercell of 50 atoms whose images lie 11.2 Å apart. There, at one mean-value k-point, away from Γ, VASP relaxed 14 defect structures with PBEsol, and then, with r²SCAN+rVV10, the best at each charge that the defect held. A relaxation stops, often at its first step in the second functional, once it is predicted to gain under 4 meV more in the first or 8 meV in the second, and that gain is counted. One that runs out of steps may have up to 50 meV left. The size correction (after Kumagai and Oba) uses a static permittivity of 16 to 104 by axis.", "An electron that might trap itself beside it wasn't sought. Only the nearest neighbours are listed, so longer bonds may be left out.", "The remaining notes are on the crystal's structure and ground state.", "The ground state's two gaps alone don't show whether spin–orbit coupling has inverted the bands.", "Without spin–orbit coupling, the gap in r²SCAN+rVV10 of a compound of Pb, Bi or Po can be far wider than the real one, as it is in PbTe and Bi₂Te₃.", "With spin–orbit coupling a gap in r²SCAN+rVV10 is usually too narrow, unless the bands are inverted, so it needn't be nearer the real one than the gap without."], "caution": "Some of these results are doubtful; see the notes after them.", "values": {"host_band_gap_eV": 1.19, "stable_charges": [2, 0], "transition_levels": [{"charges": "+2/0", "above_valence_band_eV": 0.17, "below_conduction_band_eV": 1.03}]}, "structure": {"cell": {"a": 4.236, "c": 29.873}, "sites": [["Bi", "6c", 0, 0, 0.4043], ["Te", "3a", 0, 0, 0], ["Se", "6c", 0, 0, 0.2122]], "relaxed_in": "r²SCAN+rVV10", "starting_structure": "a calculated one from the Materials Project"}, "ground_state": {"method": "r²SCAN+rVV10", "program": "our DFT code", "energy_above_hull_meV_per_atom": 41, "magnetic_order": "none"}, "notes_on_the_results": {"notes": ["VASP then ran HSE06 on two of the defect's structures and on the perfect cell, with the atoms held. Those are the states that were stable in r²SCAN or might become so, and the hybrid hasn't tested any other charge. The valence-band top is the perfect cell's highest level, moved by r²SCAN's step from its k-point to the true top, and the gap of 1.2 eV is HSE06's by our DFT code. These values leave out spin–orbit coupling, which narrows the ground state's gap by 0.92 eV.", "As the Fermi level rises through the gap, the defect's charge goes from +2 to 0. (+2/0) lies 0.17 eV above the valence-band top and 1.03 eV below the conduction-band bottom. It takes more than one electron at once (negative U), and there the charge +1 lies at most 0.17 eV higher (as 0 with a free hole). No negative state was found to be stable in the gap.", "Counting from the valence-band top, the study from r²SCAN+rVV10's energies, in the same gap, has (+2/0) at 0.08 eV.", "At a charge of 0, it has 3 Bi at 3.04 Å and 3 Se at 3.49 to 3.54 Å, where Se had 3 Bi at 2.87 Å and 3 Se at 3.66 Å. At a charge of +2, it has 1 Se at 2.59 Å and 1 Bi at 3.10 Å, where Se had 3 Bi at 2.87 Å, and lies 0.6 Å off the site.", "That near the valence-band top, and at so high a charge, (+2/0) may not lie in the gap at all, given the error of the correction for the cell's size.", "The remaining notes are on the crystal's structure and ground state.", "Another structure of this formula, one from the Materials Project in space group R3m, lies 40 meV per atom below the crystal."]}, "run_times": {"this_property": ["Our DFT code, r²SCAN single point, 2 runs (5 atoms): 6 s (81 k-points) and 6 s (338 k-points) on 4 vCPUs (Intel Xeon).", "Our DFT code, r²SCAN single point with band energies, 4 runs (5 atoms): from 5 s (121 k-points, bands at 4 k-points) to 8 s (81 k-points, bands at 59 k-points) on 4 vCPUs, summing to 26 s.", "Our DFT code, HSE06 single point with band energies (5 atoms, 100 k-points, bands at 7 k-points): 65 s on 16 vCPUs (AMD EPYC).", "Our DFT code, r²SCAN DFPT Γ-point phonons, permittivity and Born charges with their ground state (5 atoms, 200 k-points, 1,350-point k-mesh for the density and further k-points of its own for the field's response): 44 s on 16 vCPUs (AMD EPYC).", "pydefect, finite-size charge corrections, 15 runs: 2 to 3 s each on 4 vCPUs, summing to 37 s.", "Its runs, timed or not, include those on the perfect crystal, and the semilocal search for the defect's structures."]}}